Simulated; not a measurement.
{"formula": "UTc2Cu", "space_group": "P4/mmm", "property": "relaxed structure and formation energy", "method": {"name": "r²SCAN", "program": "dft", "known_error": "On compounds of Pa to Cm in our tests, with or without rVV10, it missed over 50 measured formation enthalpies by 0.07 to 0.08 eV per atom and 147 volumes by 2.2% on average. Its competing phases and elements may have used any of our builds. Put on one zero, their energies agreed within 0.13 meV per atom in nine of ten, but about one magnetic run in fifty ended in another state."}, "notes": ["A learned potential took the relaxation's first steps, and DFT finished it. No distortion of lower symmetry was looked for, except any that an order of spins or orbitals brings, so the crystal may be unstable against one.", "The values with spin–orbit coupling rest on a further run, with no atom moved. All the others leave it out. With Pa to Cm we haven't tested the coupling's effect on the formation energy against measurement, and it can differ much between functionals and between programs.", "The hull is built from a list of measured and predicted phases of these elements, in the same method. Most of those were relaxed by a learned potential and then loosely by DFT, which in a few left the potential's cell as it was.", "In our tests the cohesive energies of 22 transition metals missed by 0.4 eV per atom on average, and a compound carries its elements' errors in proportion.", "In our tests the cohesive energies of Th to Cm missed by up to 1 eV per atom.", "The density takes Tc's mass number as 98.", "The states at the Fermi level are averaged over about 0.1 eV.", "Our list of phases has no other structure of this formula, so none was compared.", "DFT can miss strong correlation in the 5f bands of uranium, so the real states at the Fermi level may be quite different."], "structure": {"cell": {"a": 4.144, "c": 3.589}, "sites": [["U", "1a", 0, 0, 0], ["Tc", "2e", 0, 0.5, 0.5], ["Cu", "1c", 0.5, 0.5, 0]], "relaxed_in": "r²SCAN", "before_relaxation": {"source": "a calculated one from the Open Quantum Materials Database", "space_group": "P4/mmm", "cell": {"a": 4.164, "c": 3.627}, "sites": [["U", "1a", 0, 0, 0], ["Tc", "2e", 0, 0.5, 0.5], ["Cu", "1c", 0.5, 0.5, 0]]}}, "values": {"formation_energy_eV_per_atom": -0.092, "energy_above_hull_meV_per_atom": 9, "cohesive_energy_eV_per_atom": 5.56, "band_gap_eV": 0.0, "states_at_fermi_level_per_eV_per_atom": 0.79, "unenhanced_sommerfeld_coefficient_mJ_per_K2_per_mol_of_atoms": 1.86, "density_g_per_cm3": 13.41, "volume_Å3_per_atom": 15.4, "magnetic_order": "none", "formation_energy_with_spin_orbit_eV_per_atom": -0.13, "band_gap_with_spin_orbit_eV": 0.0, "states_at_fermi_level_with_spin_orbit_per_eV_per_atom": 0.84, "dimensions_of_bonding": 3, "is_polar": false, "nearest_neighbours_Å": {"Tc–Cu": 2.74, "U–Tc": 2.74}, "neighbours": {"U": "8 Tc at 2.74 Å and 4 Cu at 2.93 Å [cuboctahedron]", "Tc": "4 U at 2.74 Å, 4 Cu at 2.74 Å and 4 Tc at 2.93 Å [cuboctahedron]", "Cu": "8 Tc at 2.74 Å and 4 U at 2.93 Å [cuboctahedron]"}, "shortest_distances_of_other_pairs_Å": {"U–U": 3.59, "Cu–Cu": 3.59}, "lowest_mixture_of_other_formulas": [{"formula": "UTc2", "space_group": "C2/m", "share_of_atoms": 0.75, "formation_energy_eV_per_atom": -0.135, "structure_is_from": "our own calculations"}, {"formula": "Cu", "share_of_atoms": 0.25}], "energy_above_that_mixture_meV_per_atom": 9}, "notes_on_the_results": {"notes": ["The formation energy is relative to α-U, hcp Tc and fcc Cu.", "The relaxed crystal is itself among the listed phases, one from OQMD.", "Technetium and uranium have no stable isotopes, so this crystal is radioactive.", "No lower state came from starting with parallel or opposed spins."]}, "run_times": {"relaxation_and_ground_state": ["The learned potential PET-OMat, first guess at the structure, which DFT may not use (4 atoms): 9 s on 4 vCPUs (Intel Xeon).", "r²SCAN single point, 17 runs: from 3 s (4 atoms, 490 k-points, light settings) to 13 s (8 atoms, 288 k-points, spin-polarised, light settings) on 4 vCPUs (AMD EPYC), summing to 2.0 min.", "r²SCAN relaxation (4 atoms, 588 k-points, 5 steps): 18 s on 4 vCPUs (AMD EPYC).", "r²SCAN relaxation (4 atoms, 3,328 k-points, 6 steps): 22 s on 16 vCPUs (AMD EPYC 9R45).", "r²SCAN single point with band energies (4 atoms, 686 k-points, bands at 312 k-points): 9 s on 16 vCPUs (Intel Xeon).", "r²SCAN single point with density of states (4 atoms, 2,304 k-points): 31 s on 4 vCPUs (Intel Xeon Platinum 8488C).", "r²SCAN+SOC single point with density of states (4 atoms, 2,304 k-points): 4 s on one H100 GPU.", "Together these used 20 vCPU-minutes and 4 s of an H100."]}}